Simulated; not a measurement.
{"formula": "Ca3Ag2Au2", "space_group": "Cmmm", "property": "orbital make-up of the electronic states", "method": {"name": "r²SCAN, with Löwdin's projections of the states", "program": "our DFT code", "known_error": "In our tests on 61 crystals, our DFT code and VASP agreed within 0.05 eV on a centre and 1 point on a share nine times in ten, but another choice of orbitals often changes a share by 10 to 60% of itself, and typically moves a centre by 0.1 eV, or by 0.3 for an early metal's d and 0.7 for a metal's p."}, "notes": ["Our DFT code projects the states on free atoms' orbitals, made orthogonal by Löwdin's method, and our own script averages over energy, so counts and shares are approximate.", "A shell's centre is the mean energy of the middle 80% of its filled states, over all its element's atoms, and its marks are the means around their 10% and 90% points. Its count includes its share of the bonds, so a formally empty shell has one too.", "Energies are from the Fermi level, and states are counted down to −12 eV. A shell may have gaps between its marks, so its centre is a mean and needn't be a level. Weight in a distant band can pull a mark far out, and the centre too.", "Densities of states are of both spins, and are converged to about 5%, except beside narrow peaks and in dips. Those at the Fermi level are averaged over about 0.1 eV, so beside a steep edge they take in its tail.", "The empty d shell of Ca is projected on for the shares, and not for the counts.", "The d shell of Ca is wide enough to take in part of the neighbours' states, so its weight at the Fermi level can be too high.", "These states are calculated without spin–orbit coupling, which would split Au 5d."], "caution": "Some of these results are doubtful; see the notes after them.", "structure": {"cell": {"a": 4.281, "b": 21.05, "c": 3.793}, "sites": [["Ca", "2a", 0, 0, 0], ["Ca", "4i", 0, 0.1682, 0], ["Ag", "4j", 0, 0.4285, 0.5], ["Au", "4j", 0, 0.2939, 0.5]], "relaxed_in": "r²SCAN", "starting_structure": "a calculated one from the Alexandria database"}, "values": {"filled_shells": {"Ag 4d": {"electrons_per_atom": 9.9, "centre_eV": -4.82, "lower_mark_eV": -5.4, "upper_mark_eV": -4.2}, "Au 5d": {"electrons_per_atom": 9.8, "centre_eV": -4.87, "lower_mark_eV": -5.9, "upper_mark_eV": -3.7}}, "states_at_the_fermi_level_per_eV_per_atom": 0.45, "mean_states_per_eV_per_atom_in_ranges_from_the_fermi_level": {"−1.5 to 0 eV": 0.32, "−0.3 to 0 eV": 0.4, "0 to 0.3 eV": 0.5, "0 to 1.5 eV": 0.58}, "shares_at_the_fermi_level_percent": {"Ca 3d": 43, "Au 5d": 3, "Ag 4d": 2, "the rest": 53}, "states_at_the_fermi_level_per_eV_per_atom_of_its_element": {"Ca 3d": 0.45, "Ag 4d": 0.027, "Au 5d": 0.042}}, "ground_state": {"method": "r²SCAN", "program": "our DFT code", "energy_above_hull_meV_per_atom": 96, "magnetic_order": "none"}, "notes_on_the_results": {"notes": ["Within 1.5 eV of the Fermi level the density of states, per eV and atom and averaged over about 0.1 eV, is highest (0.80) at the upper end of that range. Within 1.5 eV of the Fermi level it is lowest (0.23) at the lower end of that range.", "The rest of the states lies in shells that aren't named, such as most elements' outer s, or in no orbital, as between the atoms. At the Fermi level it is so large that the named shells are a poor description. Most metals' empty p shells aren't projected on, so their neighbours' counts and shares take in part of that weight."]}, "run_times": {"this_property": ["Our DFT code, r²SCAN single point with density of states, 2 runs (7 atoms, 9×9×9 k-mesh, 4,352-point k-mesh for the density of states): 26 to 30 s each on 16 vCPUs (AMD EPYC).", "Of these, the runs added for the analysis of the shells (methods run: r²SCAN) used 8.0 vCPU-minutes.", "Of these, the runs added for the analysis of the Fermi level (methods run: r²SCAN) used 6.9 vCPU-minutes.", "A calculation may also rest on runs that weren't added for it."]}}